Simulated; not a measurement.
{"material": "amorphous SiO₂/largely crystalline HfO₂ with an oxide layer of 75% Ca and 25% Nb", "family": "dipole layers between amorphous silica and largely crystalline hafnia", "design": {"dopant": "Nb", "codopant": "Ca", "share": 75}, "added_cations_1e14_per_cm2": {"Ca": 5.44, "Nb": 1.81}, "method": "Learned potentials made this structure. NEP89 quenched the two films, and PET-MAD relaxed them, and then, with every mass set to 25 u, melted the middle of the stack at 5000 K, held it at 3200 K for 4.5 ps, cooled it to 1400 K in 9 ps and then to 100 K, and relaxed it. r²SCAN at 500 eV (PAW, Γ point, dipole correction) then relaxed it for up to 12 steps, towards 0.12 eV/Å. Atoms tagged 0 stayed where the potentials put them, and those tagged 2 moved as one body. The undoped stacks' and crystalline oxides' values were calculated beforehand in the DFT code, with the same PAW files. A threshold shift is the vacuum step of a blank, which is the same stack with a layer of HfO₂, less this stack's.", "check_against_measurements": "This method missed its check: for six elements, differences between mean shifts were 0.32 V off, where 0.25 was allowed and predicting no change gives 0.44. That supports a large change's direction, and not its size. The other quantities are unchecked. No measured shift was compared for Ca. No measured shift was compared for Nb.", "limits": "There is no silicon channel, gate metal or fixed charge, and the layer was put at the interface by hand. The potentials have no explicit long-range electrostatics. PET-MAD's energies favour large dipoles more than r²SCAN's do, so it probably exaggerates differences between layers. The slab's free faces can set its gap. The melt's height is fixed by an assumed volume for each oxide, which the added thickness mostly repeats.", "note": "This is one small glass. Its step scatters from glass to glass by 0.6 to 1.2 V, depending on the layer, so only the mean of many is a prediction. A state's shares are as the DFT code divides it among the atoms, and another division would give other shares.", "zero_of_the_shifts": "The blank only adds HfO₂ to HfO₂, which should shift nothing, yet its vacuum step lies 0.26 ± 0.05 V from that of the stack with no layer, for an unknown cause. So the zero of these shifts is unsure by about that much, and those from the blank were mostly more negative than the measured ones.", "threshold_shift_of_all_cells_V": {"mean": -0.777, "standard_error": 0.077, "cells": 128, "mean_from_the_stack_with_no_layer": -0.513}, "r2SCAN": {"vacuum_step_hafnia_less_silica_eV": -2.542, "slab_gap_eV": 3.257, "highest_filled_state_shares": {"O": 0.94, "Si": 0.04, "Hf": 0.0, "Ca": 0.02, "Nb": 0.0}, "lowest_empty_state_shares": {"O": 0.32, "Si": 0.01, "Hf": 0.09, "Ca": 0.01, "Nb": 0.56}, "threshold_shift_V": 1.127, "largest_force_left_eV_per_angstrom": 0.083, "dopants": {"Ca": {"effective_coordination_number": 4.68, "oxygen_bond_angstrom": 2.352, "share_of_its_oxygens_on_Si": 0.48, "share_of_its_oxygens_on_Hf": 0.48}, "Nb": {"effective_coordination_number": 4.95, "oxygen_bond_angstrom": 1.947, "share_of_its_oxygens_on_Si": 0.2, "share_of_its_oxygens_on_Hf": 0.7}}, "Si_O_Si_bridges": 44, "oxygens_on_one_Si": 8, "O_O_bonds": 0}, "structure_from_the_learned_potentials": {"cell_angstrom": [10.5, 10.5, 29.0], "elements": "O O O O O Si Si O Si Si Si O Si Si O O O Si O Si Si O O Si Si Si O O O O O Si O O O O O O O O Si O O O Si O O O O O O O O Si O O O Si Si O Si Si Si O Si O Si O O O O O Hf O O O Hf O Hf O O O O O O O Hf O O O Hf Hf O O O O Hf O O O O O O Hf Hf O Hf O Hf O O Hf O O Hf Hf O O Hf O Hf O Hf O Hf O Hf O O Hf O Hf O O Hf O O O O O O O Hf Hf O O O O Ca Ca Nb O Ca O Ca O O Ca O Ca O Nb O", "tags": "1010110000001111001011010011000100110011101000010101110010110100101101102112222212121122122122212121111111122221112221122112111222121212212112111111111111111111111", "positions_angstrom": [[9.961, 7.581, 10.914], [6.463, 9.793, 5.422], [8.301, 6.035, 12.33], [7.145, 3.904, 5.803], [5.685, 5.562, 12.781], [9.406, 0.81, 9.224], [5.062, 9.721, 6.26], [4.737, 3.018, 6.346], [2.286, 0.317, 6.339], [1.471, 7.931, 7.608], [6.609, 5.971, 8.695], [3.157, 4.156, 8.076], [2.003, 5.096, 12.316], [9.662, 6.088, 11.428], [1.293, 8.126, 9.194], [2.023, 3.965, 13.469], [5.326, 6.929, 8.32], [5.747, 4.28, 6.537], [1.584, 9.052, 11.621], [3.699, 2.698, 7.535], [0.495, 8.759, 10.434], [4.519, 2.219, 11.443], [3.79, 0.089, 5.703], [4.536, 6.752, 12.887], [8.681, 3.822, 6.37], [6.807, 9.943, 8.689], [10.136, 10.096, 10.051], [6.759, 8.944, 12.746], [4.597, 8.189, 6.15], [6.177, 4.528, 8.088], [0.676, 4.201, 8.714], [3.696, 1.776, 10.174], [8.748, 3.639, 7.99], [8.982, 10.395, 5.483], [0.405, 5.629, 12.411], [6.732, 5.748, 10.288], [1.889, 9.407, 7.051], [8.011, 6.479, 7.974], [9.726, 2.252, 9.921], [7.781, 0.659, 9.201], [2.138, 4.068, 9.375], [4.516, 2.015, 8.754], [6.402, 5.83, 16.097], [9.978, 0.842, 7.699], [9.97, 1.032, 6.083], [5.452, 10.163, 7.799], [8.366, 7.775, 5.66], [2.292, 2.604, 9.99], [2.732, 6.909, 7.356], [2.295, 0.56, 13.119], [0.962, 0.732, 5.475], [7.261, 3.618, 11.93], [3.003, 0.286, 10.333], [2.766, 10.197, 11.834], [9.45, 2.54, 5.724], [2.49, 1.681, 7.213], [4.816, 7.577, 11.516], [7.912, 9.303, 6.001], [5.659, 8.984, 11.612], [6.235, 9.301, 10.088], [9.066, 6.73, 6.714], [6.946, 5.22, 11.808], [4.341, 6.862, 7.011], [4.889, 5.607, 6.106], [7.845, 2.832, 13.245], [9.337, 5.275, 6.033], [9.734, 3.737, 9.263], [6.81, 1.719, 13.863], [0.046, 7.358, 7.045], [2.292, 5.019, 10.701], [9.407, 4.922, 10.327], [7.828, 9.237, 7.634], [9.644, 9.464, 22.038], [9.32, 0.586, 17.832], [4.044, 4.342, 17.794], [0.257, 0.714, 21.759], [6.976, 7.714, 23.129], [5.824, 2.464, 23.568], [4.385, 2.462, 22.049], [3.016, 9.456, 23.511], [6.778, 7.788, 17.804], [0.572, 5.964, 23.574], [1.229, 3.875, 18.255], [5.825, 5.967, 23.568], [1.489, 5.921, 16.281], [9.421, 9.479, 19.906], [6.976, 4.215, 23.134], [3.015, 5.959, 23.522], [4.211, 9.42, 19.895], [0.258, 4.212, 21.762], [9.641, 2.464, 22.041], [3.016, 7.699, 19.461], [2.979, 0.712, 21.564], [5.504, 4.212, 21.753], [3.016, 2.455, 23.527], [8.234, 2.509, 16.366], [9.643, 5.964, 22.037], [3.753, 2.508, 19.746], [0.572, 2.462, 23.578], [9.36, 2.47, 19.825], [5.947, 9.868, 15.976], [6.712, 0.825, 17.802], [9.194, 4.255, 17.876], [5.301, 2.447, 18.033], [0.132, 5.834, 17.739], [6.893, 6.002, 19.554], [0.211, 9.606, 17.936], [5.506, 7.71, 21.743], [4.387, 5.96, 22.048], [2.982, 7.7, 21.563], [8.263, 2.468, 23.506], [8.209, 7.731, 19.397], [4.164, 0.621, 17.976], [4.186, 5.962, 19.871], [1.724, 7.71, 23.148], [1.723, 4.209, 23.154], [8.232, 4.214, 21.549], [0.6, 2.614, 15.837], [5.607, 6.065, 17.998], [8.232, 0.718, 21.549], [6.973, 0.715, 23.132], [9.399, 5.936, 19.881], [2.839, 0.564, 19.426], [8.263, 9.465, 23.499], [2.801, 4.399, 19.385], [1.231, 1.106, 18.41], [8.036, 0.75, 19.453], [2.98, 4.202, 21.57], [0.573, 9.462, 23.576], [4.389, 9.46, 22.04], [1.687, 6.23, 19.125], [1.725, 0.71, 23.15], [4.377, 9.912, 12.215], [0.26, 7.715, 21.754], [7.962, 4.169, 19.524], [5.824, 9.464, 23.562], [8.264, 5.968, 23.501], [1.74, 9.23, 19.222], [8.234, 7.712, 21.547], [6.916, 9.51, 19.574], [6.743, 2.451, 19.682], [5.502, 0.714, 21.747], [10.296, 2.418, 17.641], [5.591, 9.505, 18.025], [9.765, 7.722, 17.954], [9.276, 5.633, 15.938], [6.626, 4.155, 17.874], [7.826, 4.102, 14.335], [10.32, 4.23, 14.228], [6.75, 8.077, 14.754], [7.125, 0.946, 15.706], [8.536, 10.481, 15.173], [2.641, 7.801, 15.582], [4.595, 7.486, 14.322], [4.499, 1.53, 13.42], [9.372, 2.363, 13.249], [2.981, 6.263, 12.855], [0.256, 0.771, 14.326], [5.315, 2.304, 16.064], [2.535, 3.938, 15.933], [4.153, 7.722, 17.743], [7.797, 4.519, 16.172], [1.087, 9.395, 16.225]]}, "structure_after_r2SCAN": {"cell_angstrom": [10.5, 10.5, 29.0], "elements": "O O O O O Si Si O Si Si Si O Si Si O O O Si O Si Si O O Si Si Si O O O O O Si O O O O O O O O Si O O O Si O O O O O O O O Si O O O Si Si O Si Si Si O Si O Si O O O O O Hf O O O Hf O Hf O O O O O O O Hf O O O Hf Hf O O O O Hf O O O O O O Hf Hf O Hf O Hf O O Hf O O Hf Hf O O Hf O Hf O Hf O Hf O Hf O O Hf O Hf O O Hf O O O O O O O Hf Hf O O O O Ca Ca Nb O Ca O Ca O O Ca O Ca O Nb O", "tags": "1010110000001111001011010011000100110011101000010101110010110100101101102112222212121122122122212121111111122221112221122112111222121212212112111111111111111111111", "positions_angstrom": [[9.887, 7.63, 10.91], [6.463, 9.793, 5.422], [8.301, 5.963, 12.302], [7.145, 3.904, 5.803], [5.689, 5.267, 12.636], [9.387, 0.825, 9.208], [5.062, 9.721, 6.26], [4.737, 3.018, 6.346], [2.286, 0.317, 6.339], [1.471, 7.931, 7.608], [6.609, 5.971, 8.695], [3.157, 4.156, 8.076], [2.078, 5.237, 12.145], [9.657, 6.114, 11.392], [1.274, 8.117, 9.196], [2.167, 3.987, 13.141], [5.326, 6.929, 8.32], [5.747, 4.28, 6.537], [1.538, 9.074, 11.593], [3.699, 2.698, 7.535], [0.449, 8.77, 10.401], [4.628, 2.071, 11.448], [3.79, 0.089, 5.703], [4.709, 6.593, 12.773], [8.681, 3.822, 6.37], [6.807, 9.943, 8.689], [10.111, 10.106, 10.024], [6.854, 8.962, 12.607], [4.597, 8.189, 6.15], [6.177, 4.528, 8.088], [0.676, 4.201, 8.714], [3.732, 1.794, 10.188], [8.748, 3.639, 7.99], [8.982, 10.395, 5.483], [0.47, 5.705, 12.304], [6.799, 5.752, 10.256], [1.889, 9.407, 7.051], [8.011, 6.479, 7.974], [9.739, 2.257, 9.908], [7.762, 0.672, 9.21], [2.153, 4.123, 9.354], [4.516, 2.015, 8.754], [6.732, 5.716, 15.593], [9.978, 0.842, 7.699], [9.97, 1.032, 6.083], [5.452, 10.163, 7.799], [8.366, 7.775, 5.66], [2.381, 2.734, 10.111], [2.732, 6.909, 7.356], [2.455, 0.502, 13.038], [0.962, 0.732, 5.475], [7.381, 3.476, 11.562], [2.969, 0.324, 10.256], [2.806, 10.15, 11.718], [9.45, 2.54, 5.724], [2.49, 1.681, 7.213], [5.026, 7.395, 11.415], [7.912, 9.303, 6.001], [5.726, 8.87, 11.514], [6.271, 9.212, 10.017], [9.066, 6.73, 6.714], [7.012, 5.069, 11.694], [4.341, 6.862, 7.011], [4.889, 5.607, 6.106], [7.997, 2.584, 12.787], [9.337, 5.275, 6.033], [9.737, 3.736, 9.248], [7.008, 1.462, 13.432], [0.046, 7.358, 7.045], [2.354, 5.23, 10.542], [9.435, 4.939, 10.302], [7.828, 9.237, 7.634], [9.9, 9.368, 21.48], [9.537, 0.473, 17.307], [4.276, 4.267, 17.237], [0.512, 0.618, 21.201], [7.231, 7.617, 22.571], [6.08, 2.368, 23.01], [4.64, 2.366, 21.491], [3.272, 9.359, 22.953], [7.038, 7.72, 17.215], [0.827, 5.868, 23.016], [1.465, 3.778, 17.726], [6.08, 5.871, 23.01], [1.765, 5.901, 15.873], [9.678, 9.374, 19.359], [7.232, 4.118, 22.576], [3.27, 5.862, 22.964], [4.455, 9.325, 19.354], [0.513, 4.116, 21.204], [9.897, 2.368, 21.483], [3.265, 7.58, 18.917], [3.234, 0.616, 21.006], [5.76, 4.116, 21.195], [3.271, 2.358, 22.969], [8.483, 2.342, 15.904], [9.898, 5.868, 21.479], [4.0, 2.406, 19.186], [0.828, 2.365, 23.02], [9.604, 2.367, 19.29], [6.116, 9.792, 15.491], [6.92, 0.71, 17.314], [9.423, 4.147, 17.371], [5.524, 2.344, 17.499], [0.372, 5.731, 17.248], [7.147, 5.918, 18.968], [0.429, 9.504, 17.399], [5.761, 7.614, 21.185], [4.643, 5.864, 21.49], [3.237, 7.604, 21.005], [8.519, 2.372, 22.948], [8.446, 7.635, 18.833], [4.366, 0.504, 17.415], [4.449, 5.854, 19.329], [1.98, 7.613, 22.59], [1.978, 4.113, 22.596], [8.488, 4.118, 20.992], [0.828, 2.454, 15.36], [5.849, 5.97, 17.423], [8.487, 0.622, 20.991], [7.228, 0.618, 22.574], [9.65, 5.842, 19.336], [3.07, 0.455, 18.87], [8.519, 9.368, 22.941], [3.053, 4.309, 18.831], [1.441, 0.99, 17.909], [8.267, 0.638, 18.918], [3.235, 4.106, 21.012], [0.829, 9.366, 23.018], [4.644, 9.364, 21.482], [1.93, 6.116, 18.648], [1.98, 0.614, 22.592], [4.368, 9.7, 12.055], [0.516, 7.618, 21.196], [8.182, 4.06, 18.985], [6.08, 9.368, 23.004], [8.52, 5.872, 22.943], [2.014, 9.107, 18.597], [8.49, 7.616, 20.989], [7.161, 9.388, 19.053], [6.987, 2.342, 19.169], [5.758, 0.618, 21.189], [10.526, 2.309, 17.146], [5.794, 9.389, 17.524], [9.992, 7.617, 17.404], [9.575, 5.428, 15.393], [6.844, 4.029, 17.353], [8.01, 3.844, 13.888], [10.485, 3.871, 13.732], [7.124, 7.94, 14.492], [7.392, 0.753, 15.247], [8.732, 10.164, 14.789], [2.768, 7.724, 14.975], [4.895, 7.323, 14.184], [4.676, 1.239, 13.392], [9.508, 2.078, 12.787], [3.063, 6.36, 12.798], [0.403, 0.469, 13.982], [5.516, 2.185, 15.558], [2.726, 3.887, 15.41], [4.422, 7.623, 17.241], [8.07, 4.365, 15.679], [1.216, 9.348, 15.649]]}, "run_times": ["melt and quench of 2 cells with the learned potential PET-MAD, 64 runs (163 atoms): 3,437 to 7,328 s each on 4 vCPUs (AMD EPYC).", "r²SCAN relaxation, 128 runs (163 atoms): 124 to 927 s each on 16 vCPUs (AMD EPYC, Intel Xeon).", "HSE06 single point, 4 runs (163 atoms): 582 to 1,084 s each on 16 vCPUs (AMD EPYC, Intel Xeon)."]}